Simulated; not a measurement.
{"material": "amorphous Si₈₄P₁₆ oxide", "family": "silicate glasses and oxynitrides", "design": {"base": "Si", "second": "P", "second_percent": 16, "third": null, "third_percent": 0, "fourth": null, "fourth_percent": 0, "nitrogen": 0}, "nominal_atomic_percent": {"O": 67.53, "P": 5.19, "Si": 27.27}, "method": "One cell of this glass, which learned potentials quenched from the melt and DFT then relaxed. One cell's values scatter about the glass's. Springs kept the hot anions from pairing. So fast a quench leaves more disorder than a real glass has, and the composition may really crystallise or unmix. VASP then calculated the cells in r²SCAN+rVV10 at one k-point, without spin. A cell counts as relaxed if no force is over 0.15 eV/Å. A learned potential proposes how the ions follow a strain or a field, and directions in which it slides are pinned. That can leave one cell's modulus a fifth too high. The moduli are Voigt's averages, an upper bound. Neighbours are counted within 1.32 times the cation's usual distance to its three nearest anions, and their means are over the cations. The mean bond length averages each kind of bond's median. The formation energy is from the elements' crystals and molecules, whose runs had their own cutoff and k-meshes, with no correction. The electrons' responses are plain r²SCAN's. The spectrum is of independent electrons on a finer mesh, with the empty bands raised by HSE06's shift. Tauc's line is fitted where α is 30,000 to 200,000 per cm, and no gap is given where it ends well below the cells' lowest transitions. The index is at 633 nm, from ε∞ in a finite field, with that spectrum's dispersion.", "check_against_measurements": {"summary": "Against measurements on dense films and bulk glasses of oxides and oxynitrides, this method's mean error, and its root-mean-square error in a change, were: density 1% low and 5% (45 cases); Young's modulus 18% low and 21% (29 cases); index 1% high and 3% (34 cases); dielectric constant κ 3% low and 37% (76 cases); Tauc gap 13% low and 23% (31 cases, and 1 with no value). Over amorphous materials of all sorts, they were 1% high and 2% for 50 bond lengths, and 1% high and 13% for 53 coordination numbers. No formation energy or thermal conductivity was compared.", "properties": {"density": {"bar": "met", "least_change_taken_as_resolved": "12%"}, "Young's modulus": {"bar": "missed, with an error in a change of 21% (23% among films), against a bar of 11% and 64% for predicting no change", "least_change_taken_as_resolved": "26%"}, "refractive index": {"bar": "missed, with an error in a change of 4.1% among films, against a bar of 3.5% and 19% for predicting no change", "least_change_taken_as_resolved": "7%"}, "dielectric constant κ": {"bar": "missed, with an error in a change of 37% (45% among films), against a bar of 15% and 90% for predicting no change", "least_change_taken_as_resolved": "57%"}, "Tauc gap": {"bar": "missed, with an error in a change of 23%, against a bar of 9% and 39% for predicting no change", "least_change_taken_as_resolved": "26%"}, "mean bond length": {"bar": "missed, with an error in a change of 2.7% among films, against a bar of 2% and 22% for predicting no change", "least_change_taken_as_resolved": "4%"}, "mean coordination number": {"bar": "missed, with an error in a change of 13% (15% among films), against a bar of 10% and 69% for predicting no change", "least_change_taken_as_resolved": "17%"}}}, "atoms_in_the_cell": {"O": 69, "P": 6, "Si": 27}, "density_g_per_cm3": 2.305, "youngs_modulus_gpa": 60.722, "mean_coordination": 4.03, "mean_bond_length_angstrom": 1.61, "formation_energy_ev_per_atom": -2.814, "bulk_modulus_gpa": 32.342, "shear_modulus_gpa": 25.576, "failures": [], "structure_from_the_learned_potential": {"cubic_cell_side_angstrom": 11.385, "positions_angstrom": {"O": [[4.744, 11.283, 1.46], [5.24, 3.889, 10.297], [2.764, 6.119, 7.246], [6.691, 9.908, 7.038], [5.838, 8.333, 3.5], [9.925, 0.545, 5.156], [5.532, 8.392, 0.469], [1.908, 3.755, 8.278], [0.532, 2.656, 6.607], [5.11, 7.696, 6.934], [1.83, 1.252, 11.041], [4.817, 5.861, 8.706], [6.873, 4.368, 3.304], [2.993, 2.057, 6.187], [7.301, 7.687, 5.63], [11.08, 0.019, 0.408], [3.061, 1.06, 3.132], [4.99, 10.134, 5.198], [8.091, 9.528, 4.005], [10.013, 9.569, 2.302], [10.689, 5.931, 2.436], [5.842, 5.972, 1.394], [9.129, 4.954, 7.227], [3.577, 1.425, 8.744], [2.573, 3.48, 2.342], [1.36, 2.435, 4.31], [9.22, 5.079, 4.388], [8.302, 2.516, 7.391], [3.348, 8.241, 8.675], [1.772, 5.885, 9.699], [10.844, 3.258, 8.898], [3.644, 7.648, 4.634], [7.925, 8.316, 10.759], [8.129, 7.026, 3.142], [9.487, 6.561, 9.31], [1.188, 1.361, 8.642], [7.214, 4.267, 5.908], [5.623, 1.661, 11.154], [5.237, 3.482, 1.414], [3.505, 9.813, 3.214], [4.435, 5.233, 3.484], [1.898, 10.501, 9.129], [3.781, 6.549, 11.137], [1.856, 6.008, 3.454], [0.185, 5.599, 7.642], [0.739, 8.402, 8.293], [1.36, 6.124, 0.837], [7.45, 3.424, 0.124], [2.012, 10.858, 1.376], [1.795, 8.297, 10.725], [0.894, 1.598, 1.993], [10.348, 7.683, 4.233], [0.239, 9.992, 4.298], [7.026, 4.516, 8.391], [0.788, 8.139, 2.433], [3.776, 11.2, 10.479], [6.313, 10.56, 10.75], [7.379, 7.733, 8.291], [10.775, 10.108, 6.798], [8.498, 2.578, 4.335], [4.828, 3.37, 7.653], [7.196, 0.426, 5.223], [8.563, 0.406, 2.942], [3.705, 7.334, 2.118], [1.158, 0.399, 5.768], [7.546, 9.811, 1.467], [5.211, 0.82, 6.793], [9.598, 9.152, 8.928], [10.052, 7.51, 6.997]], "P": [[1.541, 1.875, 5.754], [7.957, 3.925, 7.277], [0.677, 2.745, 8.308], [2.061, 2.232, 2.85], [1.003, 0.527, 0.754], [6.027, 3.134, 0.072]], "Si": [[4.76, 7.072, 0.918], [10.664, 8.825, 7.745], [2.179, 6.734, 10.99], [5.59, 4.748, 2.426], [1.66, 5.389, 8.196], [8.593, 7.942, 9.353], [3.401, 6.498, 3.482], [11.125, 10.935, 5.494], [6.053, 11.035, 6.055], [7.338, 8.105, 4.07], [8.572, 10.219, 2.604], [4.497, 8.975, 4.174], [4.004, 6.995, 7.877], [8.512, 0.987, 4.462], [2.509, 0.548, 9.629], [4.199, 1.91, 7.384], [5.109, 0.13, 11.262], [5.447, 4.391, 8.765], [11.041, 8.856, 3.316], [0.823, 6.513, 2.289], [3.374, 11.061, 2.254], [9.593, 6.401, 3.548], [1.967, 8.911, 9.227], [6.625, 8.276, 6.989], [7.948, 4.072, 4.452], [6.858, 9.247, 0.14], [10.065, 6.107, 7.843]]}}, "structure_relaxed_by_dft": {"cubic_cell_side_angstrom": 11.385, "positions_angstrom": {"O": [[4.755, 11.299, 1.455], [5.241, 3.891, 10.288], [2.755, 6.115, 7.225], [6.693, 9.907, 7.042], [5.848, 8.328, 3.509], [9.943, 0.551, 5.169], [5.525, 8.411, 0.495], [1.89, 3.754, 8.277], [0.529, 2.654, 6.602], [5.109, 7.699, 6.926], [1.81, 1.248, 11.038], [4.798, 5.862, 8.696], [6.873, 4.344, 3.294], [2.987, 2.062, 6.174], [7.313, 7.683, 5.638], [11.093, 11.365, 0.422], [3.06, 1.058, 3.137], [4.999, 10.138, 5.196], [8.109, 9.526, 4.015], [10.015, 9.55, 2.3], [10.695, 5.933, 2.425], [5.849, 5.978, 1.402], [9.115, 4.958, 7.223], [3.561, 1.424, 8.725], [2.573, 3.473, 2.35], [1.351, 2.416, 4.305], [9.219, 5.083, 4.384], [8.282, 2.526, 7.378], [3.328, 8.244, 8.652], [1.785, 5.89, 9.689], [10.823, 3.251, 8.88], [3.648, 7.647, 4.643], [7.913, 8.313, 10.777], [8.135, 7.028, 3.138], [9.477, 6.56, 9.315], [1.176, 1.369, 8.641], [7.21, 4.28, 5.898], [5.632, 1.675, 11.144], [5.221, 3.489, 1.398], [3.522, 9.808, 3.208], [4.442, 5.229, 3.489], [1.889, 10.502, 9.134], [3.799, 6.553, 11.131], [1.857, 6.0, 3.465], [0.173, 5.601, 7.646], [0.715, 8.39, 8.326], [1.38, 6.112, 0.836], [7.437, 3.45, 0.14], [2.03, 10.863, 1.371], [1.812, 8.296, 10.737], [0.902, 1.586, 1.989], [10.357, 7.677, 4.234], [0.246, 9.993, 4.294], [7.014, 4.522, 8.373], [0.807, 8.131, 2.438], [3.776, 11.219, 10.473], [6.315, 10.565, 10.749], [7.363, 7.729, 8.306], [10.793, 10.096, 6.8], [8.512, 2.579, 4.344], [4.815, 3.377, 7.64], [7.208, 0.427, 5.225], [8.587, 0.405, 2.953], [3.704, 7.326, 2.126], [1.167, 0.397, 5.776], [7.539, 9.822, 1.484], [5.211, 0.83, 6.778], [9.574, 9.152, 8.926], [10.039, 7.511, 6.993]], "P": [[1.537, 1.874, 5.75], [7.946, 3.934, 7.265], [0.661, 2.746, 8.302], [2.058, 2.224, 2.849], [1.004, 0.513, 0.758], [6.021, 3.144, 0.066]], "Si": [[4.764, 7.078, 0.924], [10.653, 8.823, 7.756], [2.194, 6.729, 10.989], [5.591, 4.743, 2.421], [1.653, 5.392, 8.187], [8.578, 7.94, 9.367], [3.403, 6.493, 3.494], [11.136, 10.927, 5.5], [6.062, 11.039, 6.057], [7.351, 8.103, 4.077], [8.584, 10.218, 2.609], [4.506, 8.973, 4.178], [3.994, 6.999, 7.858], [8.53, 0.988, 4.474], [2.494, 0.555, 9.625], [4.194, 1.914, 7.372], [5.114, 0.145, 11.253], [5.436, 4.396, 8.755], [11.053, 8.85, 3.313], [0.836, 6.503, 2.287], [3.388, 11.061, 2.254], [9.6, 6.399, 3.538], [1.957, 8.911, 9.236], [6.627, 8.273, 6.992], [7.952, 4.07, 4.444], [6.854, 9.258, 0.155], [10.051, 6.107, 7.844]]}}, "run_times": ["melt and quench on the learned potential PET-MAD-S 1.6, 4 runs (102 atoms): 7,187 to 7,778 s each on 4 vCPUs (AMD EPYC).", "r²SCAN+rVV10 relaxation in VASP, 6 runs (98 to 102 atoms): 264 to 1,124 s each on 16 vCPUs (AMD EPYC, Intel Xeon).", "r²SCAN response to a field in VASP, 4 runs (98 to 102 atoms): 877 to 1,193 s each on 16 vCPUs (AMD EPYC, Intel Xeon).", "r²SCAN+rVV10 force constants in VASP, 4 runs (98 to 102 atoms): 394 to 978 s each on 16 vCPUs (AMD EPYC).", "r²SCAN+rVV10 elastic constants in VASP, 6 runs (98 to 102 atoms): 722 to 1,436 s each on 16 vCPUs (AMD EPYC, Intel Xeon).", "HSE06 levels in VASP, 4 runs (98 to 102 atoms): 115 to 162 s each on 16 vCPUs (AMD EPYC, Intel Xeon).", "r²SCAN optical spectrum in VASP, 4 runs (98 to 102 atoms): 301 to 1,085 s each on 16 vCPUs (AMD EPYC, Intel Xeon).", "melt and quench on the learned potential PET-MAD-S 1.6 (with VASP's single points, to correct its pressure), 2 runs (98 atoms): 4,792 to 4,874 s each on 4 vCPUs (AMD EPYC).", "r²SCAN response to a field in VASP (again, by damped steps, as the Born charges had missed their sum rule), 2 runs (98 to 102 atoms): 1,338 to 2,872 s each on 16 vCPUs (AMD EPYC, Intel Xeon)."]}